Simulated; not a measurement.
{"formula": "TaNb2W", "space_group": "P4/mmm", "property": "relaxed structure and formation energy", "method": {"name": "r²SCAN", "program": "our DFT code", "known_error": "On alloys and other crystals with few anions or none in our tests, it missed measured formation enthalpies by 0.05 eV per atom and volumes by 1.5% on average. Its competing phases and elements may have used any of our builds. Put on one zero, their energies agreed within 0.13 meV per atom in nine of ten, but about one magnetic run in fifty ended in another state."}, "notes": ["A learned potential took the relaxation's first steps, and DFT finished it. No distortion of lower symmetry was looked for, except any that an order of spins or orbitals brings, so the crystal may be unstable against one.", "The values with spin–orbit coupling rest on a further run, with no atom moved. All the others leave it out.", "The hull is built from a list of measured and predicted phases of these elements, in the same method. Most of those were relaxed by a learned potential and then loosely by DFT, which in a few left the potential's cell as it was.", "In our tests the cohesive energies of 22 transition metals missed by 0.4 eV per atom on average, and a compound carries its elements' errors in proportion.", "The states at the Fermi level are averaged over about 0.1 eV.", "The formation energy is relative to bcc Ta, bcc Nb and bcc W."], "caution": "Some of these results are doubtful; see the notes after them.", "structure": {"cell": {"a": 3.255, "c": 6.571}, "sites": [["Ta", "1a", 0, 0, 0], ["Nb", "2h", 0.5, 0.5, 0.2583], ["W", "1b", 0, 0, 0.5]], "relaxed_in": "r²SCAN", "before_relaxation": {"source": "a calculated one from the Alexandria database", "space_group": "P4/mmm", "cell": {"a": 3.271, "c": 6.59}, "sites": [["Ta", "1a", 0, 0, 0], ["Nb", "2h", 0.5, 0.5, 0.2575], ["W", "1b", 0, 0, 0.5]]}}, "values": {"formation_energy_eV_per_atom": -0.013, "energy_above_hull_meV_per_atom": 41, "cohesive_energy_eV_per_atom": 7.21, "band_gap_eV": 0.0, "states_at_fermi_level_per_eV_per_atom": 1.07, "unenhanced_sommerfeld_coefficient_mJ_per_K2_per_mol_of_atoms": 2.52, "density_g_per_cm3": 13.13, "volume_Å3_per_atom": 17.41, "magnetic_order": "none", "formation_energy_with_spin_orbit_eV_per_atom": -0.006, "band_gap_with_spin_orbit_eV": 0.0, "states_at_fermi_level_with_spin_orbit_per_eV_per_atom": 1.08, "dimensions_of_bonding": 3, "is_polar": false, "nearest_neighbours_Å": {"Nb–W": 2.8, "Ta–Nb": 2.86}, "neighbours": {"Ta": "8 Nb at 2.86 Å, 4 Ta at 3.26 Å and 2 W at 3.29 Å", "Nb": "4 W at 2.80 Å, 4 Ta at 2.86 Å and 6 Nb (1 at 3.18, 4 at 3.26 and 1 at 3.39 Å)", "W": "8 Nb at 2.80 Å, 4 W at 3.26 Å and 2 Ta at 3.29 Å"}, "lowest_mixture_of_other_formulas": [{"formula": "TaW", "space_group": "Imma", "share_of_atoms": 0.5, "formation_energy_eV_per_atom": -0.107, "structure_is_from": "OQMD"}, {"formula": "Nb", "share_of_atoms": 0.5}], "energy_above_that_mixture_meV_per_atom": 41}, "repeats": [{"of": "relaxation and ground state", "report": ["VASP relaxed TaNb₂W again in r²SCAN, from our DFT code's structure but with its own starting spins, with VASP's own PAW files and energies of the elements. Our DFT code's values are in brackets.", "It has space group P4/mmm, with a = 3.258 Å (3.255 Å), c = 6.554 Å (6.571 Å), and no atom shifted by more than 0.002 Å within the cell.", "Formation energy: −0.012 eV per atom (−0.013).", "Volume: 17.39 Å³ per atom (17.41).", "Gap: 0.00 eV (0.00)."], "run_times": {"this_calculation": ["The learned potential PET-OMat, finite-difference Hessian to precondition DFT's relaxation, 2 runs (4 atoms): 11 s each on 4 vCPUs (AMD EPYC)."]}}], "notes_on_the_results": {"notes": ["Another structure of this formula, one from OQMD in space group F-43m, lies 21 meV per atom below the crystal. That structure has a formation energy of −0.034 eV per atom and 17.4 Å³ per atom, and is listed with 4 atoms in its primitive cell. On its own mesh of k-points, that structure's gap is zero in r²SCAN.", "No lower state came from starting with parallel or opposed spins."]}, "run_times": {"relaxation_and_ground_state": ["The learned potential PET-MAD, first guess at the structure, which DFT may not use (4 atoms): 10 s on 4 vCPUs (AMD EPYC).", "Our DFT code, r²SCAN single point, 16 runs: from 4 s (4 atoms, 486 k-points, light settings) to 13 s (8 atoms, 256 k-points, spin-polarised, light settings) on 4 vCPUs (Intel Xeon), summing to 2.0 min.", "Our DFT code, r²SCAN relaxation (4 atoms, 512 k-points, 5 steps): 11 s on 4 vCPUs (Intel Xeon).", "Our DFT code, r²SCAN relaxation (4 atoms, 2,800 k-points, 5 steps): 22 s on 16 vCPUs (Intel Xeon).", "Our DFT code, r²SCAN single point with band energies (4 atoms, 576 k-points, bands at 269 k-points): 8 s on 4 vCPUs (Intel Xeon).", "Our DFT code, r²SCAN single point with density of states (4 atoms, 2,000 k-points): 11 s on 4 vCPUs (Intel Xeon).", "Our DFT code, r²SCAN+SOC single point with density of states (4 atoms, 2,000 k-points): 18 s on 16 vCPUs (Intel Xeon).", "Together these used 21 vCPU-minutes."]}}